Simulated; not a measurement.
{"material": "amorphous SiO₂/largely crystalline HfO₂ with an oxide layer of Lu, at 3.6×10¹⁴ cations/cm²", "family": "thinner and thicker dipole layers between amorphous silica and largely crystalline hafnia", "design": {"dopant": "Lu", "codopant": null, "share": 50, "cations": 4}, "added_cations_1e14_per_cm2": {"Lu": 3.63}, "method": "Learned potentials made this structure. NEP89 quenched the two films, and PET-MAD relaxed them, and then, with every mass set to 25 u, melted the middle of the stack at 5000 K, held it at 3200 K for 4.5 ps, cooled it to 1400 K in 9 ps and then to 100 K, and relaxed it. r²SCAN in our DFT code at 500 eV (PAW, Γ point, dipole correction) then relaxed it for up to 12 steps, towards 0.12 eV/Å. Atoms tagged 0 stayed where the potentials put them, and those tagged 2 moved as one body. The undoped stacks' and crystalline oxides' values were calculated beforehand in our DFT code, with the same PAW files. A threshold shift is the vacuum step of a blank, which is the same stack with a layer of HfO₂, less this stack's. The blank's layer has as many cations as this one. What HSE06 adds to the blank is taken from a blank with eight. No cell was tested for whether bonds still join the silica to the hafnia.", "check_against_measurements": {"summary": "At these doses this method failed its check, on La, Al and Y. With 4 cations their shifts from the blank were 0.165 V off (root mean square), where predicting no shift gives 0.166, and with 12 they were 0.37 V off, against 0.29. From the stack with no layer, which wasn't the check's zero, they were 0.05 and 0.20 V off. At both doses the three came out in the measured order, and differences between them were 0.04 and 0.31 V off, against 0.26 and 0.47 for predicting none. The measured values were interpolated or scaled from other doses. The other elements, and the gap, thickness and energy, are unchecked.", "properties": {}}, "limits": "There is no silicon channel, gate metal or fixed charge, and the layer was put at the interface by hand. The potentials have no explicit long-range electrostatics. PET-MAD's energies favour large dipoles more than r²SCAN's do, so it probably exaggerates differences between layers. The slab's free faces can set its gap. The melt's height is fixed by an assumed volume for each oxide, which the added thickness mostly repeats.", "zero_of_the_shifts": "The blank only adds HfO₂ to HfO₂, which should shift nothing, yet its vacuum step lies 0.21 ± 0.05 V from that of the stack with no layer, for an unknown cause. So the zero of these shifts is unsure by about that much, and those from the blank were mostly more negative than the measured ones. This layer's mean shift is negative from the blank and positive from the stack with no layer, so the calculation doesn't show which way it moves a threshold.", "cells": 128, "threshold_shift_V": {"mean": -0.047, "standard_error": 0.087}, "added_thickness_angstrom": {"mean": 1.28, "standard_error": 0.024}, "slab_gap_r2SCAN_plus_HSE06_opening_eV": {"mean": 4.975, "standard_error": 0.045}, "energy_per_cation_from_crystalline_oxide_eV": {"mean": 0.275, "standard_error": 0.059}, "single_cells_shifts_V": [0.51, 0.12, 1.03, 1.77, 0.24, -1.57, 0.78, 2.49, -1.8, -1.95, -0.19, 0.47, -0.5, -1.51, 0.79, 0.57, 0.2, -0.2, -0.17, -0.02, -0.33, 0.91, -2.35, 0.9, 0.12, 0.11, 0.64, -1.29, -2.11, 0.86, 1.08, 1.55, 0.45, -1.59, -1.57, 0.42, -0.02, 1.07, 0.07, -0.03, 0.65, 0.11, -0.87, -0.09, -0.15, 1.0, -0.66, -0.17, -3.2, 2.07, -0.37, -2.25, -0.4, -0.71, 1.41, 0.23, -0.57, 0.59, -0.42, 0.83, -0.02, -0.52, -1.34, 1.92, 1.72, 0.51, 0.25, 0.16, 0.88, -0.77, 0.05, 0.64, 0.27, -0.25, -1.55, 1.15, 1.17, -0.68, -0.6, 0.35, 0.33, 0.43, 0.19, 0.88, -0.13, 0.46, -0.35, -0.19, -1.67, -0.96, 1.22, -1.21, -0.16, 1.37, -0.75, -0.1, -0.34, -0.53, -0.74, -1.21, 0.06, -0.88, 0.46, 0.16, 1.19, 0.91, 0.28, -1.19, -0.58, 0.58, 0.45, 0.63, -1.25, -1.24, -0.19, 1.07, -0.33, -0.1, 0.4, 0.31, -0.68, -1.68, -0.6, 0.69, 0.46, -1.39, -0.54, 0.14], "report": "Means over 128 cells, each ± its standard error. Learned potentials melted, quenched and relaxed them, and r²SCAN relaxed their middles further.\nThreshold shift from the blank: −0.05 ± 0.09 V. Single cells scatter by 0.98 V, with quartiles of −0.60, +0.05 and +0.58 V.\nThat is a dipole of −0.03 ± 0.06 D for each added cation, counted positive where the hafnia's side is positive.\nFrom the stack with no layer, the shift would be +0.17 ± 0.08 V. At this dose that zero came nearer the measurements, on the three elements that were compared.\nFormal ionic charges on the same atoms, with no electronic screening, would give +0.19 ± 0.33 V from the blank.\nIn 4 of the cells, HSE06 at fixed atoms moves the shift by +0.03 ± 0.01 V. That isn't included.\nNo measured shift was compared for Lu.\nLu: effective coordination number 4.9, with Lu–O bonds of 2.19 Å. Of its oxygens, 56% also bind Si and 61% Hf. Its depths have a standard deviation of 1.7 Å.\nAgainst the stack with no layer, Si–O–Si bridges change by −2.8 ± 0.2 a cell, and oxygens on just one Si by +5.6 ± 0.4. Against the blank, whose HfO₂ itself opens about two bridges, they change by −1.2 ± 0.2 and +2.5 ± 0.4.\nThickness added to the stack with no layer: +1.28 ± 0.02 Å. The melt was held 1.27 Å taller, by an assumed 35.0 Å³ for each added cation with its oxygen, so this thickness mostly repeats an input.\nGap of the whole slab: 4.98 ± 0.04 eV, against 5.13 in the blank. It is r²SCAN's mean of 3.85 eV, plus the 1.13 eV that HSE06 adds in 4 of the cells.\nIn r²SCAN the highest filled state lies 92% on O, with 25% in the two unmelted outer layers. In r²SCAN the lowest empty state lies 48% on Hf, 45% on O, 5% on Si, with 63% in the two unmelted outer layers. A state's shares are as our DFT code divides it among the atoms, and another division would give other shares.\nEnergy to take in a cation from Lu₂O₃ (space group 206, relaxed in r²SCAN in VASP): +0.28 ± 0.06 eV. It includes what the fast quench leaves in the glass.\nThe blank's layer has as many cations as this one. What HSE06 adds to the blank is taken from a blank with eight. No cell was tested for whether bonds still join the silica to the hafnia.\nr²SCAN's root mean square force on the melted atoms was 0.20 eV/Å before it relaxed them. The largest force left in a cell has a median of 0.10 eV/Å, and is at most 2.73.", "run_times": ["melt and quench of 2 cells with the learned potential PET-MAD, 64 runs (154 atoms): 1,735 to 4,875 s each on 4 vCPUs (AMD EPYC, Intel Xeon).", "r²SCAN relaxation in our DFT code, 128 runs (154 atoms): 93 to 988 s each on 16 vCPUs (AMD EPYC, Intel Xeon).", "HSE06 single point in our DFT code, 4 runs (154 atoms): 385 to 633 s each on 16 vCPUs (AMD EPYC, Intel Xeon)."]}